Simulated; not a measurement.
{"formula": "EuRhSiN", "space_group": "P4/nmm", "property": "relaxed structure and formation energy", "method": {"name": "r²SCAN", "program": "dft", "known_error": "On compounds other than oxides and halides in our tests, it missed measured formation enthalpies by 0.06 eV per atom and volumes by 1.6% on average. Its competing phases and elements may have used any of our builds. Put on one zero, their energies agreed within 0.13 meV per atom in nine of ten, but about one magnetic run in fifty ended in another state."}, "notes": ["A learned potential took the relaxation's first steps, and DFT finished it. No distortion of lower symmetry was looked for, except any that an order of spins or orbitals brings, so the crystal may be unstable against one.", "The hull is built from a list of measured and predicted phases of these elements, in the same method. Most of those were relaxed by a learned potential and then loosely by DFT, which in a few left the potential's cell as it was.", "In our tests the cohesive energies of 22 transition metals missed by 0.4 eV per atom on average, and a compound carries its elements' errors in proportion.", "The states at the Fermi level are averaged over about 0.1 eV.", "Our list of phases has no other structure of this formula, so none was compared.", "r²SCAN puts Eu's filled 4f levels too high, which narrows the gap of a compound of divalent Eu or closes it, and its volume can be 5% too small. It also binds trivalent Eu too weakly, by about 0.6 eV for each Eu atom beyond its usual error, in our test against measurement.", "r²SCAN can choose the wrong magnetic order in a metal."], "values": {"formation_energy_eV_per_atom": -1.261, "energy_above_hull_meV_per_atom": 0, "cohesive_energy_eV_per_atom": 5.53, "band_gap_eV": 0.0, "states_at_fermi_level_per_eV_per_atom": 0.65, "unenhanced_sommerfeld_coefficient_mJ_per_K2_per_mol_of_atoms": 1.53, "density_g_per_cm3": 7.71, "volume_Å3_per_atom": 16.0, "magnetic_order": "antiferromagnetic", "kind_of_order_is_decided_in_this_method": true, "net_moment_μB_per_formula_unit": 0.0, "dimensions_of_bonding": 3, "is_polar": false, "nearest_neighbours_Å": {"Si–N": 1.71, "Rh–Si": 2.35, "Eu–N": 2.4}, "neighbours": {"Eu": "5 N (1 at 2.40 and 4 at 2.78 Å), 4 Si at 3.21 Å, 4 Rh at 3.49 Å and 4 Eu at 3.74 Å", "Rh": "4 Si at 2.35 Å, 4 Rh at 2.78 Å and 4 Eu at 3.49 Å", "Si": "1 N at 1.71 Å and 4 Rh at 2.35 Å", "N": "1 Si at 1.71 Å and 5 Eu (1 at 2.40 and 4 at 2.78 Å) [NSiEu₅ octahedron, uneven bonds]"}, "shortest_distances_of_other_pairs_Å": {"Si–Si": 3.78}, "lowest_mixture_of_other_formulas": [{"formula": "Eu2SiN3", "space_group": "Cmce", "share_of_atoms": 0.5, "formation_energy_eV_per_atom": -1.427, "structure_is_from": "the Materials Project"}, {"formula": "EuRh3Si2", "space_group": "Imma", "share_of_atoms": 0.5, "formation_energy_eV_per_atom": -1.019, "structure_is_by_analogy": true}], "energy_above_that_mixture_meV_per_atom": -39}, "structure": {"origin_choice": 2, "cell": {"a": 3.931, "c": 8.282}, "sites": [["Eu", "2c", 0.25, 0.25, 0.3488], ["Rh", "2a", 0.75, 0.25, 0], ["Si", "2c", 0.25, 0.25, 0.8451], ["N", "2c", 0.25, 0.25, 0.6383]], "relaxed_in": "r²SCAN", "before_relaxation": {"source": "a guess, made by putting other elements into another crystal's structure, and relaxing or resizing it with learned potentials", "space_group": "P4/nmm", "origin_choice": 2, "cell": {"a": 3.947, "c": 8.221}, "sites": [["Eu", "2c", 0.25, 0.25, 0.3478], ["Rh", "2a", 0.75, 0.25, 0], ["Si", "2c", 0.25, 0.25, 0.8452], ["N", "2c", 0.25, 0.25, 0.6372]]}}, "notes_on_the_results": {"notes": ["Through its 5 N, Eu shares edges with 8 Eu, and corners with 4 Eu (Eu–N–Eu 176°). That count leaves out Rh and Si.", "The formation energy is relative to distorted bcc Eu (antiferromagnetic in r²SCAN), fcc Rh, diamond Si and N₂ molecules.", "The relaxed crystal is itself among the listed phases, one built by analogy with a form of LaRhSiN."]}, "run_times": {"relaxation_and_ground_state": ["The learned potential PET-OMat, first guess at the structure, which DFT may not use (8 atoms): 16 s on 4 vCPUs (AMD EPYC).", "r²SCAN single point, 6 runs (8 atoms, spin-polarised): from 13 s (64 k-points) to 28 s (648 k-points) on 4 vCPUs (Intel Xeon), summing to 1.8 min.", "r²SCAN single point, 6 runs (spin-polarised): from 8 s (16 atoms, 196 k-points, light settings) to 1.8 min (32 atoms, 108 k-points, light settings) on 16 vCPUs (Intel Xeon), summing to 3.1 min.", "r²SCAN relaxation, 2 runs (spin-polarised, 5 steps): 13 s (8 atoms, 294 k-points) and 28 s (16 atoms, 324 k-points) on 16 vCPUs (Intel Xeon).", "r²SCAN single point with band energies (16 atoms, 324 k-points, bands at 111 k-points, spin-polarised): 50 s on 16 vCPUs (Intel Xeon).", "Together these used 83 vCPU-minutes."]}}